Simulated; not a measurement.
{"formula": "K3Ag4F12", "space_group": "Im-3", "property": "magnetic ground state among collinear orders", "method": {"name": "r²SCAN", "program": "dft", "known_error": "On oxides and halides that come out as metals without a U in our tests, it told rightly whether a magnet has a net moment or is an antiferromagnet in 25 of 44, and gave moments to 32 of 38 that have no magnetic order. Its competing phases and elements may have used any of our builds. Put on one zero, their energies agreed within 0.13 meV per atom in nine of ten, but about one magnetic run in fifty ended in another state."}, "caution": "Some of these results are doubtful; see the notes after them.", "structure": {"cell": {"a": 8.51}, "sites": [["K", "6b", 0, 0.5, 0.5], ["Ag", "8c", 0.25, 0.25, 0.25], ["F", "24g", 0, 0.2537, 0.2669]], "relaxed_in": "r²SCAN", "starting_structure": "a calculated one from the Alexandria database"}, "values": {"magnetic_order": "none", "kind_of_order_is_decided_in_this_method": true, "net_moment_μB_per_formula_unit": 0.0}, "ground_state": {"method": "r²SCAN", "program": "dft", "energy_above_hull_meV_per_atom": 3}, "notes_on_the_results": {"notes": ["No lower state came from starting with parallel or opposed spins.", "By the formula's charges, there are holes on its Ag or its anions, which r²SCAN may spread too far. So the real crystal may have moments or a gap, as most other salts with such holes do in our calculations."]}}